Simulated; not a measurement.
{"formula": "LaSc2NiRh2Sn3", "space_group": "Amm2", "property": "Bader charges", "method": {"name": "r²SCAN, with Bader's analysis of the density", "program": "our DFT code", "known_error": "In our tests on over 100 crystals, our DFT code's and VASP's mean charges of an element differed by 0.01 e in the median, and by about 0.3 e at most, in perchlorates, where our DFT code's match a calculation with all the electrons."}, "notes": ["Sites are numbered by element in the order of the structure's list, and are given only where an element's atoms differ by 0.05 e or more.", "A Bader charge is not an oxidation state: in a salt it's usually smaller, and in an alloy it also counts how the atoms share the space.", "Our own script averages the atoms' charges, and gives any maximum of the density on a bond between two like atoms of a non-metal or metalloid to those atoms.", "Electrons between the atoms, as in an electride, count as an atom's unless the density has a maximum there.", "The values leave out spin–orbit coupling."], "values": {"mean_charges_e": {"La": 1.31, "Sc": 1.58, "Ni": -0.76, "Rh": -1.43, "Sn": -0.29}, "charges_of_unlike_sites_e": {"Sn1": -0.32, "Sn2": -0.27}, "mean_basin_volumes_Å3": {"La": 20.0, "Sc": 11.7, "Ni": 16.1, "Rh": 24.3, "Sn": 23.5}}, "structure": {"cell": {"a": 3.671, "b": 12.952, "c": 7.508}, "sites": [["La", "2a", 0, 0, 0], ["Sc", "4d", 0, 0.2024, 0.3871], ["Ni", "2a", 0, 0, 0.5872], ["Rh", "4e", 0.5, 0.171, 0.0849], ["Sn", "2b", 0.5, 0, 0.3444], ["Sn", "4e", 0.5, 0.1342, 0.7089]], "relaxed_in": "r²SCAN", "starting_structure": "a calculated one from the Open Quantum Materials Database"}, "ground_state": {"method": "r²SCAN", "program": "our DFT code", "energy_above_hull_meV_per_atom": 94, "magnetic_order": "none"}, "run_times": {"this_property": ["Our DFT code, r²SCAN single point with Bader charges (9 atoms, 528 k-points): 46 s on 4 vCPUs (AMD EPYC)."]}}